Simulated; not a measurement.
{"formula": "Rb3Cd2MnF9", "space_group": "P-3m1", "property": "magnetic ground state among collinear orders", "method": {"name": "r²SCAN+U (U = 1.7 eV on Mn)", "program": "dft", "known_error": "On oxides and halides with a U in our tests, it told rightly whether a magnet has a net moment or is an antiferromagnet in 158 of 184, missed measured ordered moments by 0.3 μB on average, and gave an order to 10 of 11 that really have none. Its competing phases and elements may have used any of our builds. Put on one zero, their energies agreed within 0.13 meV per atom in nine of ten, but about one magnetic run in fifty ended in another state."}, "notes": ["The moments are spins alone, and a site's is that within a sphere whose radius is about 0.4 of its atom's shortest bond.", "In our tests on five chlorides and bromides, the gap in r²SCAN with a U was up to 1.5 eV too narrow. We have tested no fluoride, whose gap may be several eV too narrow.", "The nearest spins form triangles, whose three spins can't all be opposed. So a non-collinear order, which this search leaves out, may be lower."], "caution": "Some of these results are doubtful; see the notes after them.", "structure": {"cell": {"a": 6.157, "c": 7.546}, "sites": [["Rb", "1a", 0, 0, 0], ["Rb", "2d", "1/3", "2/3", 0.3322], ["Cd", "2d", "1/3", "2/3", 0.8262], ["Mn", "1b", 0, 0, 0.5], ["F", "3e", 0.5, 0, 0], ["F", "6i", 0.1619, 0.8381, 0.6602]], "relaxed_in": "r²SCAN+U (U = 1.7 eV on Mn)", "starting_structure": "a calculated one from the Alexandria database"}, "values": {"magnetic_order": "antiferromagnetic", "kind_of_order_is_decided_in_this_method": true, "net_moment_μB_per_formula_unit": 0.0, "site_moments_μB": {"Mn": [4.25, -4.25]}, "list_of_orders": [{"order": "the ground state's order (spins opposed in 2/3 of the Mn–Mn pairs at 6.16 Å and all at 7.55 Å)", "energy_meV_per_magnetic_atom": -1.7}, {"order": "spins opposed in 2/3 of the Mn–Mn pairs at 6.16 Å and none at 7.55 Å", "energy_meV_per_magnetic_atom": -1.7}, {"order": "spins opposed in none of the Mn–Mn pairs at 6.16 Å and all at 7.55 Å", "energy_meV_per_magnetic_atom": 0.0}, {"order": "parallel spins", "energy_meV_per_magnetic_atom": 0}]}, "ground_state": {"method": "r²SCAN+U", "program": "dft", "energy_above_hull_meV_per_atom": 0}, "notes_on_the_results": {"notes": ["By their coarse meshes of k-points, the list's energies can be several meV off.", "Spins are opposed in 2/3 of the Mn–Mn pairs at 6.16 Å and in all at 7.55 Å. The spins form alternating (011) layers, 4.4 Å apart. With its spins parallel, the net moment is 5.00 μB per formula unit, which counts the spin outside the spheres too.", "This is the lowest state found from four collinear starts. The list's distances and energies, per Mn, are from rougher runs with fewer k-points, on the structure relaxed from parallel spins. With the full k-points, and relaxed only where that promised a gain, this state lies 1.7 meV per Mn below parallel spins. Relaxing this order promised next to no gain, so its structure is the one to which the parallel start relaxed."]}}